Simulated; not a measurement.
{"subject": "A step of wet etching: the Si–O bond of Si(CH₃)(OH)₂–OSiH₃, attacked in water by H₃O⁺ (hydrolysis), with 6 further water molecules", "context": "The cluster is a free molecule that stands for one site of a low-k organosilicate, with no lattice to hold it. The etchant is met in acid baths. Clusters and etchants are crossed systematically, so this needn't be a workable etch, and one step's rate isn't a film's etch rate.", "cluster_smiles": "C[Si:1](O)(O)[O:2][SiH3]", "etchant_smiles": "[OH3+:3]", "numbered_atoms": "1 is the centre, 2 leaves it, and 3 or an atom like it attacks. Protons on N, O, S and halogens are free to move, so the names are of the starting forms.", "total_charge": 1, "method": {"search": "A learned potential (OrbMol-v2), with a correction for the solvent that we fitted to DFT, searched at random for the complexes, intermediates and saddles, with protons passing directly or by way of the other molecules. It kept only paths on which the named etchant breaks the named bond, though a water may bind the centre too, and which leave the cluster's other bonds whole. So an attack by another of the molecules, on another bond or on a capping group may be faster. Most of that search ran on a quicker network that we taught to copy the potential, which then refined the lowest. All structures are closed shells, so no path by way of radicals, or of the solid's own electrons and holes, was searched.", "structures_and_vibrations": "B3LYP-D4 in PySCF, in a C-PCM continuum of water with SMD's radii (but at least 2 Å for metals), then converged the lowest candidates, followed each saddle downhill to both its ends by relaxations in short steps, and gave the vibrations, by differences of its forces. Its basis is def2-SVP on H to F, and def2-TZVP on heavier atoms without the main groups' f functions, with diffuse functions on N, chalcogens and halogens. Every structure, vibration and energy here is from DFT or beyond. ", "energies": "Final energies are single points by PySCF, in the def2-TZVPD basis with density fitting, in SMD's continuum of water at 25 °C, with SMD18's radii for Br and I and at least 2 Å for each metal. Elements past Kr have def2's scalar-relativistic core potentials, and there is no other relativity, no spin–orbit coupling and no counterpoise correction. The second continuum is C-PCM, with 1.2 times the van der Waals radii (1.32 Å for H, and at least 2.4 Å for metals) and no surface tensions. The values in a vacuum are on the same structures. There most ions with two or more negative charges don't bind their last electrons, which only the basis holds in. CCSD(T) is a composite estimate of its basis limit in a vacuum, with ωB97M-V's solvation energy added: Hartree–Fock in quadruple zeta, MP2's correlation extrapolated from triple and quadruple zeta (both by PySCF), and Psi4's DLPNO-CCSD(T) less its local MP2 in triple zeta, with its normal cut-offs, but for a tight one on pairs and looser ones on triples. The bases are jun-cc-pV(n+d)Z for H, B to F and Al to Cl, cc-pwCVnZ for the d block, and aug-cc-pwCVnZ less its highest diffuse shell for the heavier p block, with core potentials from Cu on. The d block's outer cores and the heavier p block's d shells are correlated, and other cores are frozen. On 14 small reactions of ours, the local approximation was 0.014 eV (0.6% of their mean size) from canonical CCSD(T) on average, and at most 0.04 eV (3%), and bound every complex a little too weakly.", "charges_and_bond_orders": "Charges, Wiberg's bond orders (both in intrinsic atomic orbitals) and frontier levels are ωB97M-V's in SMD. Atoms are numbered by their lines in that point's own structure, and angles are in degrees.", "free_energies": "A free energy adds to each method's energy the zero-point and thermal terms of a rigid rotor and harmonic oscillator, with Grimme's free-rotor entropy for soft modes, at 1 mol/L. Each state is the lowest arrangement that was found for it, with no symmetry number or entropy of conformers, so values are for one bond. Changes of conformer and of hydrogen bonds, the moves of protons away from an intermediate's centre or within the reactants' and products' complexes, and a metal's uptake of water are all taken to be fast.", "barriers_and_rates": "The barrier is the largest rise in free energy along the path, from the separate reactants, their complex, or any intermediate that is reached before that rise's top. B3LYP-D4, with estimated thermal terms, judges which minima off the path are so reached. But where such a minimum seemed deep enough to raise the barrier, and its way in lay within about 30 kJ/mol of that top, ωB97M-V at 25 °C settles it for all methods. Every method's barrier is along the path that is lowest by ωB97M-V, which needn't be its own lowest. Rates are Eyring's, with no tunnelling or recrossing. The continuum is that of pure water at 25 °C at every temperature, which is a rough stand-in for a hot or concentrated bath, and its own entropy is counted in the energy. Bringing molecules together costs a gas's entropy here, so a barrier from the separate reactants probably grows too fast with temperature, by roughly 15 kJ/mol in 100 K, and these rates give no reliable activation energy."}, "known_errors": "These calculations missed their check against measurements, in every method. On 31 measured rates of molecules in water, ωB97M-V's barriers are 13 kJ/mol (17%) off on average, which is over a hundredfold in rate. It orders 49 of 53 clearly different pairs of molecules' rates rightly, but its differences are about as far off as the measured ones are large. Against 19 etch rates of Si, Ge and their compounds, each taken as one site's barrier, it's 27 kJ/mol (30%) off, and orders only 16 of 21 clear pairs rightly, so it doesn't predict selectivities. Its 22 activation energies are 30 kJ/mol (51%) too low on average. No molecule tested an oxidation, fluoride's attack on Si, or any bond of Si or Ge but Si–O, and nothing tested HfO₂, ZrO₂, a low-k film or any III–V compound but AlN. For Si–O bonds, ωB97M-V's barriers are 13 kJ/mol (19%) too high on average for four methylsiloxanes with H₃O⁺ and OH⁻, but 30 (30%) too low against six etch rates of silica. H₃O⁺ has to stay beside the bond, and one of its own few waters attacks, so its barrier is probably higher than in a bath. Water's own path also runs in such a bath, so a barrier above water's doesn't mean that this etchant slows the step. In our own tests, three new searches in place of the one, with an earlier and less thorough way of following them up, moved 102 barriers by 4 kJ/mol (6%) on average, 13 of them by over 10, and by at most 26. Converging and vibrating the structures again in a triple-zeta basis on every atom moved 21 smaller cases' barriers by 1.2 kJ/mol (1.4%) on average, and by at most 4. The forces leave out the grid's response. Adding it, on a finer grid, moved 34 structures' free energies by 0.3 kJ/mol on average (0.4% of a typical barrier), and by at most 3.", "separate_reactants": {"about": "The zero of every level is the cluster alone at 1 mol/L, and the etchant together with its waters at 1 mol/L, each in the continuum. The etchant's waters are arranged as in a further search, for forms with fewer hydrogen bonds, whose softer vibrations lower the free energy. ", "cluster": {"centre": "Si2", "centre's_charge": 1.86, "centre's_neighbours": [{"atoms": "Si2–O5", "group": "O(Si), which leaves", "length_ang": 1.635, "bond_order": 0.72, "charge": -1.02, "hydrogen_bonds_accepted": 0}, {"atoms": "Si2–C1", "group": "CH₃", "length_ang": 1.839, "bond_order": 0.8, "charge": -0.94, "angle_from_the_leaving_atom": 112}, {"atoms": "Si2–O3", "group": "OH", "length_ang": 1.648, "bond_order": 0.75, "charge": -0.91, "hydrogen_bonds_accepted": 0, "angle_from_the_leaving_atom": 110}, {"atoms": "Si2–O4", "group": "OH", "length_ang": 1.653, "bond_order": 0.74, "charge": -0.92, "hydrogen_bonds_accepted": 0, "angle_from_the_leaving_atom": 104}], "highest_filled_eV": -10.98, "lowest_empty_eV": 0.73}, "etchant_with_its_waters": {"molecules": "H₃O⁺ + 6 H₂O", "highest_filled_eV": -11.662, "imaginary_modes_counted_as_real_per_cm": ["61i", "9i"]}}, "mechanism": "associative: the centre takes a new group, and the bond breaks afterwards", "lowest_path_found": [{"point": "the reactants' complex", "molecules": "Si₂CH₈O₃ + H₃O⁺ + 6 H₂O", "free_energy_at_25_C_kJ_per_mol": {"ωB97M-V": 20.4, "PBE0-D3(BJ)": 11.4, "r²SCAN-D4": 10.6, "LC-ωPBE-D3(BJ)": 23.3, "ωB97M-V in C-PCM": 19.6}, "energy_without_thermal_terms_by_ωB97M-V_kJ_per_mol": -66.1, "centre": "Si2", "centre's_charge": 1.83, "centre's_neighbours": [{"atoms": "Si2–O5", "group": "O(Si), which leaves", "length_ang": 1.639, "bond_order": 0.73, "charge": -1.01, "hydrogen_bonds_accepted": 0}, {"atoms": "Si2–C1", "group": "CH₃", "length_ang": 1.835, "bond_order": 0.83, "charge": -0.93, "angle_from_the_leaving_atom": 112}, {"atoms": "Si2–O3", "group": "OH", "length_ang": 1.652, "bond_order": 0.74, "charge": -0.9, "hydrogen_bonds_accepted": 1, "angle_from_the_leaving_atom": 108}, {"atoms": "Si2–O4", "group": "OH", "length_ang": 1.653, "bond_order": 0.73, "charge": -0.9, "hydrogen_bonds_accepted": 1, "angle_from_the_leaving_atom": 109}], "imaginary_modes_counted_as_real_per_cm": ["12i"]}, {"point": "saddle 1", "what": "Between the two ends of its descents, Si2–O10 forms and H36 moves from O13 to O5.", "unstable_mode_per_cm": "292i", "that_mode_mostly_changes": ["O13–H36", "O5–H36"], "free_energy_at_25_C_kJ_per_mol": {"ωB97M-V": 76.6, "PBE0-D3(BJ)": 78.0, "r²SCAN-D4": 72.3, "LC-ωPBE-D3(BJ)": 79.2, "ωB97M-V in C-PCM": 76.2}, "energy_without_thermal_terms_by_ωB97M-V_kJ_per_mol": -1.6, "centre": "Si2", "centre's_charge": 1.78, "centre's_neighbours": [{"atoms": "Si2–O5", "group": "OH(Si), which leaves", "length_ang": 1.87, "bond_order": 0.42, "charge": -0.88, "hydrogen_bonds_accepted": 0}, {"atoms": "Si2–C1", "group": "CH₃", "length_ang": 1.86, "bond_order": 0.8, "charge": -0.92, "angle_from_the_leaving_atom": 92}, {"atoms": "Si2–O3", "group": "OH", "length_ang": 1.662, "bond_order": 0.73, "charge": -0.89, "hydrogen_bonds_accepted": 0, "angle_from_the_leaving_atom": 87}, {"atoms": "Si2–O4", "group": "OH", "length_ang": 1.668, "bond_order": 0.72, "charge": -0.88, "hydrogen_bonds_accepted": 1, "angle_from_the_leaving_atom": 92}, {"atoms": "Si2–O10", "group": "OH₂", "length_ang": 1.918, "bond_order": 0.41, "charge": -0.72, "hydrogen_bonds_accepted": 0, "angle_from_the_leaving_atom": 175}], "other_changing_bonds": [{"atoms": "O5–H36", "length_ang": 1.14, "bond_order": 0.48}, {"atoms": "O13–H36", "length_ang": 1.29, "bond_order": 0.35}]}, {"point": "intermediate 1", "what": "an adduct", "molecules": "Si₂CH₁₁O₄⁺ + 6 H₂O", "free_energy_at_25_C_kJ_per_mol": {"ωB97M-V": 75.5, "PBE0-D3(BJ)": 79.5, "r²SCAN-D4": 75.3, "LC-ωPBE-D3(BJ)": 79.6, "ωB97M-V in C-PCM": 75.3}, "energy_without_thermal_terms_by_ωB97M-V_kJ_per_mol": -5.8, "centre": "Si2", "centre's_charge": 1.78, "centre's_neighbours": [{"atoms": "Si2–O5", "group": "OH(Si), which leaves", "length_ang": 1.956, "bond_order": 0.35, "charge": -0.84, "hydrogen_bonds_accepted": 0}, {"atoms": "Si2–C1", "group": "CH₃", "length_ang": 1.857, "bond_order": 0.8, "charge": -0.92, "angle_from_the_leaving_atom": 90}, {"atoms": "Si2–O3", "group": "OH", "length_ang": 1.659, "bond_order": 0.73, "charge": -0.89, "hydrogen_bonds_accepted": 1, "angle_from_the_leaving_atom": 91}, {"atoms": "Si2–O4", "group": "OH", "length_ang": 1.659, "bond_order": 0.73, "charge": -0.89, "hydrogen_bonds_accepted": 0, "angle_from_the_leaving_atom": 83}, {"atoms": "Si2–O12", "group": "OH₂", "length_ang": 1.866, "bond_order": 0.44, "charge": -0.72, "hydrogen_bonds_accepted": 0, "angle_from_the_leaving_atom": 175}]}, {"point": "saddle 2", "what": "Between the two ends of its descents, Si2–O5 breaks.", "unstable_mode_per_cm": "125i", "that_mode_mostly_changes": ["Si2–O5"], "free_energy_at_25_C_kJ_per_mol": {"ωB97M-V": 79.3, "PBE0-D3(BJ)": 81.3, "r²SCAN-D4": 78.3, "LC-ωPBE-D3(BJ)": 84.2, "ωB97M-V in C-PCM": 78.2}, "energy_without_thermal_terms_by_ωB97M-V_kJ_per_mol": 1.9, "centre": "Si2", "centre's_charge": 1.8, "centre's_neighbours": [{"atoms": "Si2–O5", "group": "OH(Si), which leaves", "length_ang": 2.265, "bond_order": 0.2, "charge": -0.87, "hydrogen_bonds_accepted": 0}, {"atoms": "Si2–C1", "group": "CH₃", "length_ang": 1.847, "bond_order": 0.82, "charge": -0.92, "angle_from_the_leaving_atom": 85}, {"atoms": "Si2–O3", "group": "OH", "length_ang": 1.666, "bond_order": 0.72, "charge": -0.88, "hydrogen_bonds_accepted": 1, "angle_from_the_leaving_atom": 83}, {"atoms": "Si2–O4", "group": "OH", "length_ang": 1.631, "bond_order": 0.79, "charge": -0.9, "hydrogen_bonds_accepted": 0, "angle_from_the_leaving_atom": 81}, {"atoms": "Si2–O12", "group": "OH₂", "length_ang": 1.783, "bond_order": 0.52, "charge": -0.73, "hydrogen_bonds_accepted": 0, "angle_from_the_leaving_atom": 176}]}, {"point": "the products' complex", "molecules": "SiCH₆O₃ + SiH₄O + H₃O⁺ + 5 H₂O", "centre": "Si2", "centre's_charge": 1.84, "centre's_neighbours": [{"atoms": "Si2–O5", "group": "OH(Si), which leaves", "length_ang": 3.665, "bond_order": 0, "charge": -0.89, "hydrogen_bonds_accepted": 1}, {"atoms": "Si2–C1", "group": "CH₃", "length_ang": 1.839, "bond_order": 0.81, "charge": -0.94}, {"atoms": "Si2–O3", "group": "OH", "length_ang": 1.652, "bond_order": 0.74, "charge": -0.9, "hydrogen_bonds_accepted": 1}, {"atoms": "Si2–O4", "group": "OH", "length_ang": 1.653, "bond_order": 0.75, "charge": -0.91, "hydrogen_bonds_accepted": 0}, {"atoms": "Si2–O9", "group": "OH", "length_ang": 1.648, "bond_order": 0.74, "charge": -0.9, "hydrogen_bonds_accepted": 1}]}], "barrier": {"range_over_the_methods_kJ_per_mol": 6.0, "that_range_as_percent_of_ωB97M-V's_barrier": 8, "by_ωB97M-V_it_runs": "from the separate reactants to saddle 2", "its_parts_by_ωB97M-V_kJ_per_mol": {"energy_in_a_vacuum": -39.8, "the_continuum": 41.6, "zero_point_energy": 14.5, "thermal_enthalpy": -5.8, "minus_T_times_entropy": 68.8}, "the_same_rise_by_the_structures'_B3LYP-D4_kJ_per_mol": 85.2}, "rates": [{"celsius": 25, "barrier_by_ωB97M-V_kJ_per_mol": 79.3, "log10_of_the_rate_per_second_with_1_mol_per_L_of_etchant": {"ωB97M-V": -1.1, "PBE0-D3(BJ)": -1.4, "r²SCAN-D4": -0.9, "LC-ωPBE-D3(BJ)": -2.0, "ωB97M-V in C-PCM": -0.9}, "log10_of_the_dilute_rate_constant_from_the_separate_reactants_by_ωB97M-V_L_per_mol_s": -1.1}, {"celsius": 80, "barrier_by_ωB97M-V_kJ_per_mol": 91.6, "log10_of_the_rate_per_second_with_1_mol_per_L_of_etchant": {"ωB97M-V": -0.7, "PBE0-D3(BJ)": -1.0, "r²SCAN-D4": -0.5, "LC-ωPBE-D3(BJ)": -1.4, "ωB97M-V in C-PCM": -0.5}}, {"celsius": 160, "barrier_by_ωB97M-V_kJ_per_mol": 109.4, "log10_of_the_rate_per_second_with_1_mol_per_L_of_etchant": {"ωB97M-V": -0.2, "PBE0-D3(BJ)": -0.5, "r²SCAN-D4": -0.1, "LC-ωPBE-D3(BJ)": -0.8, "ωB97M-V in C-PCM": -0.1}}], "net_reaction": {"about": "That bond's reaction with the neutral reagent, between separate molecules in the continuum with no explicit water, each at 1 mol/L but for water, which is pure. Against eight measured equilibria, ωB97M-V's net reactions are 28 kJ/mol (109%) too favourable for the four in which HF replaces a borate's OH, and 6 (47%) off on average for the rest.", "smiles": "C[Si](O)(O)O[SiH3] + O >> C[Si](O)(O)O + O[SiH3]", "free_energy_at_25_C_kJ_per_mol": {"ωB97M-V": 4.8, "PBE0-D3(BJ)": 5.0, "r²SCAN-D4": 4.0, "LC-ωPBE-D3(BJ)": 6.6, "CCSD(T)": 6.9, "ωB97M-V in C-PCM": 5.6}, "energy_without_thermal_terms_by_ωB97M-V_kJ_per_mol": 19.6}, "other_saddles_or_held_points": {"about": "These are the structures' own B3LYP-D4 energies, with no thermal terms, above the reactants' complex. None is on the paths above.", "list": [{"between": ["the reactants' complex", "an adduct"], "is_a_saddle": true, "energy_kJ_per_mol": 70.8, "changing_bonds_ang": ["Si–O 2.37"]}, {"between": ["the products' complex", "an adduct"], "is_a_saddle": true, "energy_kJ_per_mol": 90.8, "changing_bonds_ang": ["Si–O 1.92", "O–H 1.21", "O–H 1.59", "O–H 1.22"]}, {"between": ["the reactants' complex", "the products' complex"], "is_a_saddle": true, "energy_kJ_per_mol": 91.3, "changing_bonds_ang": ["Si–O 2.29", "Si–O 1.82", "O–H 1.46", "O–H 1.05"]}]}, "starts_in_the_search": 9183, "series": ["Si–OSiH₃, with OH or CH₃ on the centre, in which what changes is the number of CH₃ groups on the centre", "Si(OH)₂R–OSiH₃, in which what changes is the group R on the centre", "Si(CH₃)(OH)₂–OSiH₃ with each etchant"], "structures_ang": {"the separate cluster": ["C -0.397 -0.706 -1.971", "Si 0.187 -0.639 -0.228", "O 1.637 -1.423 -0.179", "O -0.876 -1.294 0.856", "O 0.368 0.902 0.288", "Si 0.000 2.008 1.450", "H -0.552 -1.749 -2.290", "H -1.351 -0.166 -2.078", "H 0.341 -0.245 -2.646", "H 2.095 -1.509 0.671", "H -1.137 -2.221 0.750", "H 0.542 1.575 2.761", "H 0.614 3.298 1.059", "H -1.471 2.168 1.558"], "the reactants' complex": ["C 1.591 -1.772 2.457", "Si 0.106 -1.257 1.510", "O -0.086 0.378 1.638", "O 0.305 -1.686 -0.074", "O -1.254 -1.974 2.077", "Si -2.843 -2.329 1.835", "O 2.690 -1.337 -1.308", "O -2.134 1.376 0.213", "O 2.321 1.150 -1.703", "O 1.604 2.192 0.539", "O -0.581 3.260 -0.956", "O 0.071 1.334 -2.947", "O -1.505 -0.480 -1.675", "H 1.755 -2.857 2.364", "H 2.487 -1.254 2.079", "H 1.476 -1.529 3.525", "H -0.901 0.770 1.221", "H -0.356 -1.330 -0.725", "H -3.043 -2.864 0.466", "H -3.666 -1.107 2.006", "H -3.245 -3.345 2.835", "H 1.854 -1.562 -0.823", "H 2.521 0.146 -1.545", "H 3.412 -1.523 -0.687", "H -2.982 1.677 0.572", "H -1.690 2.168 -0.193", "H 1.462 1.205 -2.254", "H 2.104 1.564 -0.794", "H 1.078 1.519 1.044", "H 2.272 2.545 1.147", "H -0.392 2.750 -1.771", "H 0.206 3.096 -0.397", "H 0.053 1.317 -3.917", "H -0.535 0.615 -2.634", "H -2.215 -0.998 -2.084", "H -1.940 0.140 -1.039"], "saddle 1": ["C 0.842 -1.730 0.972", "Si -0.243 -1.040 -0.372", "O -0.797 -1.978 -1.628", "O -0.695 0.564 -0.311", "O 1.231 -0.653 -1.456", "Si 1.670 -1.390 -2.900", "O -1.873 -0.545 3.072", "O -4.063 -0.644 -0.566", "O 0.494 2.626 -1.776", "O -1.836 -1.466 0.607", "O 2.384 1.511 1.939", "O -0.365 1.585 2.201", "O 2.570 1.226 -0.705", "H 1.620 -0.999 1.236", "H 1.359 -2.624 0.586", "H 0.300 -2.012 1.884", "H -1.577 -2.527 -1.471", "H -0.248 1.213 -0.899", "H 2.988 -0.803 -3.238", "H 1.805 -2.849 -2.713", "H 0.702 -1.080 -3.974", "H -1.382 -1.094 3.703", "H 0.183 3.507 -1.514", "H -1.315 0.259 2.933", "H -4.085 0.323 -0.651", "H -4.872 -0.868 -0.080", "H 0.449 2.617 -2.746", "H 1.996 1.943 -1.065", "H -2.694 -1.146 0.195", "H -1.851 -1.168 1.571", "H 2.780 2.338 2.252", "H 1.415 1.601 2.115", "H -0.556 1.322 1.265", "H -0.762 2.462 2.316", "H 2.531 1.328 0.292", "H 1.895 0.190 -1.073"], "intermediate 1": ["C 1.125 1.608 -0.534", "Si -0.334 0.943 0.402", "O -0.435 -0.688 0.687", "O -1.627 1.896 0.819", "O -1.318 0.733 -1.275", "Si -2.837 1.365 -1.668", "O 2.205 -1.662 -2.153", "O -1.833 -2.340 -0.954", "O -0.295 -1.006 -2.853", "O 2.802 0.120 2.342", "O 2.028 -1.864 0.598", "O 0.456 1.215 2.071", "O -0.951 0.452 4.147", "H 1.352 0.969 -1.399", "H 2.028 1.694 0.085", "H 0.878 2.609 -0.922", "H -0.984 -1.260 0.090", "H -1.601 2.366 1.664", "H -2.778 2.839 -1.688", "H -3.106 0.847 -3.029", "H -3.861 0.871 -0.727", "H 2.206 -1.749 -1.169", "H -0.888 0.093 -1.951", "H 2.848 -0.962 -2.345", "H -1.613 -3.271 -0.798", "H -1.363 -2.097 -1.780", "H -0.347 -0.854 -3.809", "H 0.659 -1.219 -2.642", "H 3.525 0.652 1.976", "H 2.698 -0.645 1.725", "H 1.093 -1.553 0.692", "H 2.042 -2.771 0.939", "H 1.393 0.839 2.190", "H -0.085 0.924 2.873", "H -1.518 1.162 4.490", "H -1.566 -0.259 3.905"], "saddle 2": ["C 1.117 1.233 -0.951", "Si -0.189 0.565 0.170", "O -0.325 -1.083 0.372", "O -1.517 1.471 0.446", "O -1.307 0.125 -1.749", "Si -2.816 0.731 -2.110", "O 2.385 -2.146 -2.421", "O -2.706 1.849 2.885", "O 0.003 -1.327 -3.463", "O 2.981 -0.208 1.893", "O 2.152 -2.304 0.337", "O 0.639 0.803 1.732", "O -0.657 0.338 3.877", "H 1.482 0.448 -1.630", "H 1.972 1.628 -0.383", "H 0.703 2.044 -1.569", "H -0.867 -1.527 -0.299", "H -1.898 1.607 1.346", "H -2.790 2.209 -2.175", "H -3.195 0.192 -3.440", "H -3.801 0.282 -1.101", "H 2.352 -2.219 -1.437", "H -0.800 -0.410 -2.444", "H 3.084 -1.498 -2.600", "H -3.628 1.546 2.906", "H -2.732 2.768 3.198", "H 0.212 -0.853 -4.282", "H 0.881 -1.601 -3.086", "H 3.664 0.318 1.448", "H 2.860 -1.018 1.337", "H 1.213 -2.013 0.418", "H 2.187 -3.197 0.715", "H 1.604 0.448 1.813", "H 0.139 0.574 2.605", "H -1.494 0.820 3.669", "H -0.909 -0.594 3.975"], "the products' complex": ["C 3.018 -2.160 1.232", "Si 1.800 -0.782 1.259", "O 0.312 -1.421 0.931", "O 1.723 0.063 2.678", "O -1.707 0.281 1.345", "Si -1.797 1.339 2.617", "O 1.004 2.794 0.049", "O -0.303 1.811 -2.021", "O 2.249 0.336 0.135", "O -2.526 0.848 -1.140", "O -2.790 -1.579 -2.171", "O 1.235 -0.140 -2.429", "O -0.221 -2.316 -1.598", "H 3.015 -2.657 0.249", "H 4.036 -1.788 1.428", "H 2.770 -2.913 1.996", "H -0.471 -0.829 1.087", "H 1.316 -0.360 3.449", "H -3.195 1.796 2.820", "H -0.939 2.530 2.385", "H -1.318 0.602 3.806", "H 0.472 3.023 0.830", "H -2.062 0.542 0.451", "H 1.561 3.571 -0.124", "H 0.141 2.261 -1.237", "H -1.207 1.460 -1.697", "H 1.767 -0.037 -1.606", "H 1.847 1.237 0.175", "H -3.322 1.387 -1.268", "H -2.701 -0.040 -1.575", "H -2.905 -1.593 -3.133", "H -1.876 -1.925 -2.011", "H 0.728 -0.974 -2.275", "H 0.302 0.979 -2.246", "H 0.075 -3.228 -1.745", "H -0.032 -2.115 -0.647"]}, "run_times": ["search by a learned potential (OrbMol-v2) plus a model of solvation (36 atoms): 1,161 s on 32 vCPUs (AMD EPYC).", "convergence of saddles, with the descents to their ends, by B3LYP-D4 in C-PCM water, in PySCF, 5 runs (36 atoms): 813 to 1,025 s each on 16 vCPUs (AMD EPYC).", "relaxation of the lowest candidates by B3LYP-D4 in C-PCM water, in PySCF, 4 runs (36 atoms): 130 to 686 s each on 16 vCPUs (AMD EPYC).", "vibrations by B3LYP-D4 in C-PCM water, in PySCF, 5 runs (36 atoms): 963 to 1,313 s each on 32 vCPUs (AMD EPYC).", "def2-TZVPD single points in PySCF, in four functionals in SMD water, and in ωB97M-V also in C-PCM and a vacuum, 9 runs (36 atoms): 665 to 1,157 s each on 8 vCPUs (AMD EPYC, Intel Xeon).", "search by a learned potential (OrbMol-v2) plus a model of solvation, 3 runs (11 to 22 atoms): 84 to 898 s each on 16 vCPUs (AMD EPYC, Intel Xeon).", "relaxation of the lowest candidates by B3LYP-D4 in C-PCM water, in PySCF, 5 runs (3 to 22 atoms): 17 to 239 s each on 4 vCPUs (AMD EPYC).", "vibrations by B3LYP-D4 in C-PCM water, in PySCF, 4 runs (3 to 14 atoms): 7 to 393 s each on 4 vCPUs (AMD EPYC).", "vibrations by B3LYP-D4 in C-PCM water, in PySCF (22 atoms): 265 s on 16 vCPUs (AMD EPYC).", "search by a learned potential (OrbMol-v2) plus a model of solvation, 2 runs (3 to 6 atoms): 10 to 18 s each on 4 vCPUs (AMD EPYC).", "def2-TZVPD single points in PySCF, in four functionals in SMD water, and in ωB97M-V also in C-PCM and a vacuum, 5 runs (3 to 22 atoms): 18 to 389 s each on 4 vCPUs (AMD EPYC, Intel Xeon)."]}